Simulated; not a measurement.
{"formula": "C12H24N6O6S4", "space_group": "P-1", "property": "Bader charges", "method": {"name": "r²SCAN+rVV10, with Bader's analysis of the density", "program": "our DFT code", "known_error": "In our tests on over 100 crystals, our DFT code's and VASP's mean charges of an element differed by 0.01 e in the median, and by about 0.3 e at most, in perchlorates, where our DFT code's match a calculation with all the electrons."}, "notes": ["Sites are numbered by element in the order of the structure's list, and are given only where an element's atoms differ by 0.05 e or more.", "A Bader charge is not an oxidation state: in a salt it's usually smaller, and in an alloy it also counts how the atoms share the space.", "Our own script averages the atoms' charges, and gives any maximum of the density on a bond between two like atoms of a non-metal or metalloid to those atoms.", "The remaining notes are on the crystal's structure and ground state.", "In a crystal of molecules, the gap in r²SCAN+rVV10 was typically 35 to 45% narrower than by G₀W₀ in our tests."], "structure": {"cell": {"a": 7.217, "b": 7.521, "c": 10.811, "alpha": 96.49, "beta": 99.51, "gamma": 118.31}, "sites": [["C", "2i", 0.0163, 0.4674, 0.1645], ["C", "2i", 0.0463, 0.5678, 0.0603], ["C", "2i", 0.0983, 0.7425, 0.8782], ["C", "2i", 0.3476, 0.2627, 0.8593], ["C", "2i", 0.405, 0.1526, 0.3658], ["C", "2i", 0.4789, 0.4897, 0.9272], ["H", "2i", 0.0746, 0.5435, 0.2648], ["H", "2i", 0.1433, 0.8559, 0.8196], ["H", "2i", 0.138, 0.1781, 0.3668], ["H", "2i", 0.1493, 0.8795, 0.3783], ["H", "2i", 0.1894, 0.1864, 0.8822], ["H", "2i", 0.3041, 0.8292, 0.6322], ["H", "2i", 0.3091, 0.5991, 0.6409], ["H", "2i", 0.3691, 0.4051, 0.3592], ["H", "2i", 0.3665, 0.4362, 0.1001], ["H", "2i", 0.3877, 0.8746, 0.3734], ["H", "2i", 0.3904, 0.5686, 0.8973], ["H", "2i", 0.4351, 0.1821, 0.8867], ["O", "2i", 0.1645, 0.3164, 0.648], ["O", "2i", 0.1662, 0.9924, 0.6424], ["O", "2i", 0.502, 0.3113, 0.656], ["N", "2i", 0.2935, 0.2513, 0.3583], ["N", "2i", 0.3057, 0.9534, 0.3713], ["N", "2i", 0.3857, 0.7501, 0.6345], ["S", "2i", 0.1712, 0.8214, 0.0439], ["S", "2i", 0.2914, 0.2187, 0.6888]], "relaxed_in": "r²SCAN+rVV10", "starting_structure": "a measured one from the Crystallography Open Database"}, "values": {"mean_charges_e": {"C": 0.22, "H": 0.28, "O": -1.42, "N": -1.34, "S": 1.79}, "charges_of_unlike_sites_e": {"C1": 0.04, "C2": -0.21, "C3": -0.26, "C4": -0.15, "C5": 1.86, "C6": 0.03, "H1": 0.1, "H2": 0.13, "H3": 0.5, "H4": 0.5, "H5": 0.06, "H6": 0.5, "H7": 0.51, "H8": 0.5, "H9": 0.03, "H10": 0.5, "H11": 0.03, "H12": 0.06, "S1": 0.23, "S2": 3.35}, "mean_basin_volumes_Å3": {"C": 9.2, "H": 4.4, "O": 16.7, "N": 17.0, "S": 16.4}}, "ground_state": {"method": "r²SCAN+rVV10", "program": "our DFT code", "energy_above_hull_meV_per_atom": 119, "magnetic_order": "none"}, "notes_on_the_results": {"notes": ["The basins leave out 3% of the cell, where the density is under 0.001 electrons per bohr³."]}, "run_times": {"this_property": ["Our DFT code, r²SCAN+rVV10 single point with Bader charges (52 atoms, 90 k-points): 32 s on 16 vCPUs (AMD EPYC)."]}}